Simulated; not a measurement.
{"formula": "La9In4C", "space_group": "I4/m", "property": "relaxed structure and formation energy", "method": {"name": "r²SCAN", "program": "dft", "known_error": "On alloys and other crystals with few anions or none in our tests, it missed measured formation enthalpies by 0.05 eV per atom and volumes by 1.5% on average. Its competing phases and elements may have used any of our builds. Put on one zero, their energies agreed within 0.13 meV per atom in nine of ten, but about one magnetic run in fifty ended in another state."}, "notes": ["A learned potential took the relaxation's first steps, and DFT finished it. No distortion of lower symmetry was looked for, except any that an order of spins or orbitals brings, so the crystal may be unstable against one.", "The hull is built from a list of measured and predicted phases of these elements, in the same method. Most of those were relaxed by a learned potential and then loosely by DFT, which in a few left the potential's cell as it was.", "The states at the Fermi level are averaged over about 0.1 eV.", "A label such as La1 counts that element's sites, in the structure's order.", "Our list of phases has no other structure of this formula, so none was compared.", "r²SCAN can give a metal moments that are too large, or that the real one lacks, and can choose the wrong order."], "caution": "Some of these results are doubtful; see the notes after them.", "structure": {"cell": {"a": 12.902, "c": 5.465}, "sites": [["La", "2a", 0, 0, 0], ["La", "8h", 0.0979, 0.376, 0], ["La", "8h", 0.3263, 0.5996, 0], ["In", "8h", 0.1106, 0.7619, 0], ["C", "2b", 0, 0, 0.5]], "relaxed_in": "r²SCAN", "before_relaxation": {"source": "a calculated one, made by putting other elements into a structure from the Materials Project or the Crystallography Open Database and relaxing it with the learned potential PET-OMat", "space_group": "I4/m", "cell": {"a": 12.871, "c": 5.411}, "sites": [["La", "2a", 0, 0, 0], ["La", "8h", 0.0912, 0.3786, 0], ["La", "8h", 0.3213, 0.5915, 0], ["In", "8h", 0.1175, 0.765, 0], ["C", "2b", 0, 0, 0.5]]}}, "values": {"formation_energy_eV_per_atom": -0.483, "energy_above_hull_meV_per_atom": 18, "cohesive_energy_eV_per_atom": 4.24, "band_gap_eV": 0.0, "states_at_fermi_level_per_eV_per_atom": 0.6, "unenhanced_sommerfeld_coefficient_mJ_per_K2_per_mol_of_atoms": 1.41, "density_g_per_cm3": 6.28, "volume_Å3_per_atom": 32.49, "magnetic_order": "antiferromagnetic", "kind_of_order_is_decided_in_this_method": false, "net_moment_μB_per_formula_unit": 0.0, "dimensions_of_bonding": 3, "is_polar": false, "nearest_neighbours_Å": {"La–C": 2.58, "La–In": 3.23}, "neighbours": {"La1": "2 C at 2.73 Å (180° apart), 4 In at 3.39 Å and 8 La at 3.76 Å", "La2": "4 In (1 at 3.23, 2 at 3.46 and 1 at 3.87 Å) and 9 La at 3.78 to 4.12 Å", "La3": "1 C at 2.58 Å, 5 In (2 at 3.36, 1 at 3.48 and 2 at 3.94 Å) and 8 La at 3.65 to 4.12 Å", "In": "10 La at 3.23 to 3.94 Å", "C": "6 La (4 at 2.58 and 2 at 2.73 Å) [CLa₆ octahedron]"}, "lowest_mixture_of_other_formulas": [{"formula": "La9In3C2", "space_group": "P-3m1", "share_of_atoms": 0.5, "formation_energy_eV_per_atom": -0.479, "structure_is_from": "Alexandria"}, {"formula": "La5In3", "space_group": "I4/mcm", "share_of_atoms": 0.429, "formation_energy_eV_per_atom": -0.547, "structure_is_by_analogy": true}, {"formula": "La3In", "space_group": "P6_3/mmc", "share_of_atoms": 0.071, "formation_energy_eV_per_atom": -0.392, "structure_is_by_analogy": true}], "energy_above_that_mixture_meV_per_atom": 18}, "notes_on_the_results": {"notes": ["The formation energy is relative to double hcp La, tetragonal In and graphite.", "The La₃In in the mixture lies 6 meV per atom below a measured form, which is in space group Pm-3m (COD 1538828).", "The magnetic order is undecided, since the lowest states are too close to rank with confidence."]}, "run_times": {"relaxation_and_ground_state": ["The learned potential PET-MAD, first guess at the structure, which DFT may not use (14 atoms): 15 s on 4 vCPUs (AMD EPYC).", "r²SCAN single point, 2 runs (14 atoms): 18 s (81 k-points, light settings) and 34 s (24 k-points, spin-polarised) on 4 vCPUs (AMD EPYC).", "r²SCAN single point, 13 runs (spin-polarised): from 11 s (14 atoms, 96 k-points, light settings) to 1.8 min (28 atoms, 48 k-points, light settings) on 16 vCPUs (AMD EPYC), summing to 7.3 min.", "r²SCAN relaxation (14 atoms, 81 k-points, spin-polarised, 6 steps): 39 s on 16 vCPUs (AMD EPYC).", "r²SCAN single point with band energies (28 atoms, 96 k-points, bands at 52 k-points, spin-polarised): 1.8 min on 16 vCPUs (AMD EPYC).", "Together these used 2.7 vCPU-hours."]}}